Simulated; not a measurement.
{"formula": "VIr", "space_group": "Cmmm", "property": "Raman spectrum", "method": {"name": "harmonic modes at Γ, from force constants by displacements in r²SCAN", "program": "The DFT code, with our own scripts for the modes and their symmetries", "known_error": "In our tests on 8 metals, half of 23 measured Raman lines were met within 2.1%, but three were 13 to 15% off."}, "notes": ["The lines' areas aren't calculated.", "Scattering by magnons is left out.", "The k-points can move a metal's low modes far: in our tests a denser mesh raised one by half in one metal, and made a large imaginary one real in another.", "The values leave out spin–orbit coupling."], "caution": "Some of these results are doubtful; see the notes after them.", "values": {"lines_allowed_by_symmetry": 6, "strongest_line_cm-1": null, "strongest_line_percent_of_area": null, "strongest_line_efficiency_1e-9_per_cm_per_sr": null, "total_efficiency_1e-9_per_cm_per_sr": null, "lines": [{"frequency_cm-1": 121, "symmetry": "B3g", "kinetic_energy_and_motion": "Ir 100%"}, {"frequency_cm-1": 146, "symmetry": "Ag", "kinetic_energy_and_motion": "Ir 99%"}, {"frequency_cm-1": 147, "symmetry": "B1g", "kinetic_energy_and_motion": "Ir 92%"}, {"frequency_cm-1": 187, "symmetry": "B2g", "kinetic_energy_and_motion": "V 100%"}, {"frequency_cm-1": 287, "symmetry": "B1g", "kinetic_energy_and_motion": "V 92%"}, {"frequency_cm-1": 301, "symmetry": "Ag", "kinetic_energy_and_motion": "V 99%"}], "optical_modes_by_where_symmetry_allows_them": {"Raman": "2Ag + 2B1g + B2g + B3g", "infrared": "B1u + B2u + B3u"}}, "structure": {"cell": {"a": 5.745, "b": 6.731, "c": 2.811}, "sites": [["V", "4g", 0.2034, 0, 0], ["Ir", "4j", 0, 0.2832, 0.5]], "relaxed_in": "r²SCAN", "starting_structure": "a measured one from the Crystallography Open Database"}, "ground_state": {"method": "r²SCAN", "program": "dft", "energy_above_hull_meV_per_atom": 0, "magnetic_order": "antiferromagnetic", "kind_of_order_is_decided_in_this_method": false}, "notes_on_the_results": {"notes": ["In r²SCAN the crystal has no gap, so any laser would be in resonance.", "Its harmonic spectrum, by frozen waves, isn't settled, since shifts of the atoms by about 0.003 Å changed the energy or the moments by more than harmonic forces allow. So its stability isn't known, and the same may have spoilt the numbers here.", "The remaining notes are on the crystal's structure and ground state.", "The magnetic order is undecided, since the lowest states are too close to rank with confidence. DFT often gives a metal weak moments that the real one lacks, so this one's may not be real."]}, "run_times": {"this_property": ["r²SCAN finite-difference Γ-point phonons with their ground state (4 atoms, 3,744 k-points, spin-polarised): 9.9 min on 16 vCPUs (AMD EPYC)."]}}